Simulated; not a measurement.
{"film": "amorphous In–Ga oxide (In:Ga = 1:5)", "defect": "one added H", "method": "Plane-wave PAW DFT in VASP 6.6.1, with the potentials In_d, Ga_d_GW, Zn, O and H, at 450 eV, in a periodic amorphous cell of about 72 metal atoms, made self-consistent at the one k-point (¼, ¼, ¼). Each run begins with a rough one in PBEsol, which in a charged cell gives a BRMIX warning, as it starts from neutral atoms. Every run is a single point at a structure that r²SCAN relaxed in our DFT code, in a cell that a learned potential had quenched. A defect's structure is a minimum from a search about one site. It needn't be the lowest there, nor its charge the stable one. The cell has one defect for about 100 O, and a uniform background cancels any charge. Its O are matched to the perfect film's by the least movement, which also names any vacant site, and a distance from the defect is from the nearest of that site and its H. The O K edge is the absorption of X-rays by one O's 1s electron, in the dipole approximation, as the mean of three polarisations. The cell is made self-consistent, without spin, with a whole 1s electron or half of one taken from that O and from the cell, in the meta-GGA r²SCAN or LAK. With that density held, the empty levels are found at four special k-points. A line's energy is its level, plus the cost in total energy of the whole hole in the same functional, plus one constant for each method, which puts crystalline ZnO's highest peak at 537.6 eV, the median of seven published spectra, which span 1.1 eV. Lines are Gaussians, 1 eV wide at half height, and there are no vibrations or excitations of a second electron. Everything is for 528 to 548 eV. The edge is where the cross-section first reaches 0.25 Mb, the mean energy is weighted by it, and a peak is a maximum that stands out by 3% of the highest. An initial-state shift is the depth of r²SCAN's 1s level with no hole, less the mean in the perfect cell. For that, the levels of the half of the atoms that lie furthest from the defect are aligned with the perfect cell's. The O is the hydroxyl's, or at a vacancy the one within 4 Å whose level the vacancy changes most, up or down. It's compared with the O at the same site of the perfect film. A film's spectrum would be the mean over all its O. The initial-state shifts aren't corrected for the charged defect's periodic images or background. In, Ga and Zn count as bonded to O within 2.65, 2.35 and 2.5 Å, and to H within 2.45, 2.2 and 2.25, and H to O within 1.3.", "film's_making": "The film is modelled by 8 cubic, periodic and stoichiometric cells of 180 atoms, with no surface and no hydrogen of their own. A learned potential cooled each from a melt, at 10 K/ps from 1,900 to 700 K, at no pressure. r²SCAN relaxed the cells to zero pressure, though a cube keeps a shear stress of about 1 GPa, and aged them: it put a vacancy (neutral, and +2) or a proton at each O, or a hydride beside each metal atom, relaxed, undid that and relaxed again, and kept any form that was over 0.04 eV lower with no O–O or metal–metal bond. A wider search can still find lower ones. A sputtered or ALD film isn't made so, and its structure may differ.", "known_errors": "At three sites in r²SCAN with a whole hole, a 3×3×3 mesh in place of the four k-points changed the cross-section by 1% on average, and moved the edge and peaks by at most 0.1 eV, though a faint peak can come or go. No larger cell was tried, and no second code has repeated a spectrum.", "lab_check": "Six measured peaks of crystalline β-Ga₂O₃, In₂O₃ and Mg(OH)₂ were compared with our nearest ones. On the scale that we had fixed beforehand, from the highest peaks of ZnO and MgO, r²SCAN's with a whole hole were 1.0 eV off on average, or 30% of the peaks' spacing, which misses our bar of 15%. That matched different peaks of MgO, so after seeing the spectra we set the scale here on ZnO alone. On it the miss is 0.5 eV (15%) with a whole hole in either functional, which is no fresh test. Half a hole does as well on the oxides, but gives no separate first peak in the hydroxide. The heights weren't checked, and we found no measured spectrum of a film like these or of a defect.", "series": "O K edges: added H atoms in amorphous In–Ga oxide (In:Ga = 1:5)", "cell": {"name": "cell 4, site 140", "atoms_with_no_defect": "In12 Ga60 O108", "side_Å": 13.06, "film's_density_g/cm³": 5.5}, "charge": "+1", "hydrogen_is": "a hydroxyl", "atoms_within_4_Å_of_the_defect_or_described_below,_by_their_numbers_in_this_cell,_xyz_in_Å": "H 180: 0.00 0.00 0.00; O 139: 0.19 -0.60 0.76; O 130: -0.80 0.82 -1.33; Ga 37: -1.24 -0.60 2.09; Ga 48: -2.46 0.33 -0.84; O 81: -2.42 0.40 1.00; In 2: 2.22 -1.26 0.91; O 74: 1.29 -2.84 -0.29; Ga 39: -0.55 2.49 -1.92; O 146: -0.33 0.68 3.19; O 91: -2.51 -1.37 -1.67; O 177: 2.50 0.52 2.12; O 140: -1.29 -2.50 1.77; Ga 66: -0.31 -3.31 0.45; O 149: 3.57 0.01 -0.23; O 85: 0.16 3.69 -0.70; Ga 51: 1.12 0.55 -3.64; O 79: -0.21 -0.65 -3.80; O 118: 2.73 0.18 -2.73; O 143: -2.53 2.97 -0.14; O 114: 0.83 2.26 -3.07; Ga 16: 1.47 0.93 3.54", "about_this_form": ["The film doesn't go back once this defect is undone, so its changes include a lasting rearrangement."], "O": "atom 139", "is": "a hydroxyl's O", "neighbours_(and_how_many_O_each_metal_has)": "Ga at 1.96 Å (5 O), In at 2.13 Å (6 O); H at 0.989 Å", "from_the_defect_Å": 0.99, "in_the_perfect_film": "Ga at 1.83 Å (5 O), Ga at 1.92 Å (5 O), In at 2.16 Å (6 O)", "moved_from_there_Å": 1.38, "initial-state_shift_in_r²SCAN_eV": -0.03, "of_which_the_change_from_the_perfect_film_eV": 0.25, "absorption_in_the_perfect_film": {"cross-section_in_Mb_at_every_0.5_eV_from_528_eV": {"r²SCAN, whole hole": "0.00 0.00 0.00 0.00 0.00 0.00 0.01 0.04 0.13 0.32 0.72 1.20 1.34 1.14 0.83 0.59 0.47 0.42 0.42 0.45 0.54 0.63 0.68 0.75 0.73 0.64 0.66 0.66 0.64 0.59 0.55 0.55 0.51 0.41 0.33 0.32 0.32 0.31 0.33 0.40 0.43", "r²SCAN, half a hole": "0.00 0.00 0.00 0.00 0.00 0.01 0.03 0.07 0.14 0.30 0.56 0.91 1.21 1.27 1.12 0.82 0.59 0.52 0.52 0.56 0.62 0.65 0.73 0.80 0.75 0.76 0.81 0.82 0.82 0.81 0.76 0.71 0.60 0.45 0.40 0.38 0.36 0.36 0.42 0.47 0.49", "LAK, whole hole": "0.00 0.00 0.00 0.00 0.00 0.00 0.02 0.07 0.17 0.37 0.78 1.20 1.26 1.07 0.79 0.55 0.43 0.40 0.40 0.44 0.53 0.60 0.64 0.72 0.71 0.63 0.64 0.64 0.61 0.58 0.55 0.53 0.48 0.40 0.33 0.32 0.30 0.29 0.33 0.40 0.44"}, "peaks_in_eV_(and_Mb)": {"r²SCAN, whole hole": "533.9 (1.34), 539.6 (0.76)", "r²SCAN, half a hole": "534.3 (1.28), 539.4 (0.80), 541.7 (0.82)", "LAK, whole hole": "533.8 (1.28), 539.7 (0.73)"}, "edge_eV": {"r²SCAN, whole hole": 532.37, "r²SCAN, half a hole": 532.38, "LAK, whole hole": 532.25}, "mean_energy_eV": {"r²SCAN, whole hole": 538.94, "r²SCAN, half a hole": 539.27, "LAK, whole hole": 538.9}}, "absorption_with_the_defect": {"cross-section_in_Mb_at_every_0.5_eV_from_528_eV": {"r²SCAN, whole hole": "0.00 0.00 0.00 0.00 0.00 0.00 0.00 0.01 0.03 0.07 0.15 0.27 0.46 0.65 0.74 0.77 0.83 0.87 0.80 0.73 0.78 0.85 1.00 1.13 1.17 1.08 0.87 0.71 0.66 0.60 0.52 0.51 0.48 0.43 0.42 0.44 0.41 0.40 0.40 0.37 0.36", "r²SCAN, half a hole": "0.00 0.00 0.00 0.00 0.00 0.00 0.00 0.02 0.04 0.09 0.18 0.29 0.41 0.52 0.63 0.63 0.60 0.63 0.64 0.64 0.57 0.57 0.66 0.83 1.10 1.33 1.37 1.35 1.22 0.96 0.80 0.74 0.66 0.60 0.58 0.53 0.51 0.52 0.48 0.46 0.45", "LAK, whole hole": "0.00 0.00 0.00 0.00 0.00 0.00 0.00 0.01 0.03 0.07 0.15 0.27 0.48 0.69 0.80 0.85 0.84 0.81 0.76 0.68 0.73 0.82 0.97 1.08 1.10 1.02 0.83 0.68 0.64 0.60 0.53 0.50 0.48 0.44 0.45 0.45 0.40 0.39 0.40 0.36 0.35"}, "peaks_in_eV_(and_Mb)": {"r²SCAN, whole hole": "536.5 (0.87), 539.9 (1.17)", "r²SCAN, half a hole": "537.2 (0.65), 540.9 (1.37)", "LAK, whole hole": "535.6 (0.85), 539.9 (1.10)"}, "edge_eV": {"r²SCAN, whole hole": 533.43, "r²SCAN, half a hole": 533.32, "LAK, whole hole": 533.45}, "mean_energy_eV": {"r²SCAN, whole hole": 539.85, "r²SCAN, half a hole": 540.63, "LAK, whole hole": 539.83}}, "change_from_the_perfect_film_eV": {"edge": {"r²SCAN, whole hole": 1.07, "r²SCAN, half a hole": 0.94, "LAK, whole hole": 1.2}, "mean energy": {"r²SCAN, whole hole": 0.91, "r²SCAN, half a hole": 1.36, "LAK, whole hole": 0.93}}, "run_times": ["r²SCAN ground state, with core levels and field gradients, in VASP, 2 runs (180 to 181 atoms): 488 to 686 s each on 16 vCPUs (AMD EPYC, Intel Xeon).", "r²SCAN single point with a core hole, and its absorption at that density, in VASP, 2 runs (180 to 181 atoms): 2,136 to 3,061 s each on 16 vCPUs (AMD EPYC).", "r²SCAN single point with half a core hole, and its absorption at that density, in VASP, 2 runs (180 to 181 atoms): 1,263 to 4,106 s each on 16 vCPUs (AMD EPYC).", "LAK single point with a core hole, and its absorption at that density, in VASP, 2 runs (180 to 181 atoms): 2,115 to 2,848 s each on 16 vCPUs (AMD EPYC).", "LAK ground state, with core levels and field gradients, in VASP, 2 runs (180 to 181 atoms): 755 to 1,722 s each on 16 vCPUs (AMD EPYC, Intel Xeon)."]}